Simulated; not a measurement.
{"formula": "Ni3C", "space_group": "Pnma", "property": "Bader charges", "method": {"name": "r²SCAN, with Bader's analysis of the density", "program": "our DFT code", "known_error": "In our tests on over 100 crystals, our DFT code's and VASP's mean charges of an element differed by 0.01 e in the median, and by about 0.3 e at most, in perchlorates, where our DFT code's match a calculation with all the electrons."}, "notes": ["A Bader charge is not an oxidation state: in a salt it's usually smaller, and in an alloy it also counts how the atoms share the space.", "Our own script averages the atoms' charges, and gives any maximum of the density on a bond between two like atoms of a non-metal or metalloid to those atoms.", "Electrons between the atoms, as in an electride, count as an atom's unless the density has a maximum there."], "caution": "The crystal's structure or ground state is in some doubt; see the notes after the results.", "values": {"mean_charges_e": {"Ni": 0.29, "C": -0.88}, "mean_basin_volumes_Å3": {"Ni": 9.6, "C": 7.6}}, "structure": {"cell": {"a": 4.888, "b": 6.719, "c": 4.423}, "sites": [["Ni", "4c", 0.0424, 0.25, 0.1644], ["Ni", "8d", 0.1737, 0.0727, 0.6782], ["C", "4c", 0.382, 0.25, 0.9453]], "relaxed_in": "r²SCAN", "starting_structure": "a calculated one from the Alexandria database"}, "ground_state": {"method": "r²SCAN", "program": "our DFT code", "energy_above_hull_meV_per_atom": 111, "magnetic_order": "none"}, "notes_on_the_results": {"notes": ["The remaining notes are on the crystal's structure and ground state.", "Another structure of this formula, one from the Materials Project in space group R-3c, lies 35 meV per atom below the crystal."]}, "run_times": {"this_property": ["Our DFT code, r²SCAN single point with Bader charges (16 atoms, 640 k-points): 37 s on 16 vCPUs (Intel Xeon)."]}}